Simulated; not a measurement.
{"formula": "ScAl3N4", "space_group": "Cm", "property": "point defect", "of": {"defect": "Al on N's site", "site": ["N", "2a", 0.3007, 0, 0.2941]}, "method": {"name": "HSE06 supercell at one k-point, with the atoms held where r²SCAN left them after a search in PBEsol, and corrected for its size", "program": "VASP 6.6.1, with our DFT code for the band gap and the permittivities, and pydefect 0.10.1 for the correction", "known_error": "This sort of defect wasn't checked systematically, but donors' levels deeper than 0.1 eV were 0.3 eV from measured ones on average, and anion vacancies' 0.5 eV."}, "notes": ["The remaining notes are on the crystal's structure and ground state.", "The gap in r²SCAN is typically 20 to 30% too narrow, by our tests."], "caution": "Some of these results are doubtful; see the notes after them.", "structure": {"cell": {"a": 11.564, "b": 3.205, "c": 5.596, "beta": 118.94}, "sites": [["Sc", "2a", 0, 0, 0], ["Al", "2a", 0.2402, 0, 0.8994], ["Al", "2a", 0.4946, 0, 0.4882], ["Al", "2a", 0.7479, 0, 0.4151], ["N", "2a", 0.052, 0, 0.6956], ["N", "2a", 0.3007, 0, 0.2941], ["N", "2a", 0.5628, 0, 0.2479], ["N", "2a", 0.7946, 0, 0.7943]], "relaxed_in": "r²SCAN", "starting_structure": "an ordered model of a disordered alloy, made by putting other elements into a structure from the Materials Project or the Crystallography Open Database and relaxing it with the learned potential PET-OMat"}, "values": {"host_band_gap_eV": 5.03, "stable_charges": [4, 0, -1, -2], "further_charges_may_be_stable": true, "transition_levels": [{"charges": "+4/0", "above_valence_band_eV": 2.95, "below_conduction_band_eV": 2.07}, {"charges": "0/-1", "above_valence_band_eV": 3.36, "below_conduction_band_eV": 1.67}, {"charges": "-1/-2", "above_valence_band_eV": 3.96, "below_conduction_band_eV": 1.06}]}, "ground_state": {"method": "r²SCAN", "program": "our DFT code", "energy_above_hull_meV_per_atom": 157, "magnetic_order": "none"}, "notes_on_the_results": {"notes": ["Charges from +4 to −2 were calculated, in a supercell of 72 atoms whose images lie 9.6 Å apart. There, at one mean-value k-point, away from Γ, VASP relaxed 23 defect structures with PBEsol, and then, with r²SCAN, the best at each charge that the defect held. A relaxation stops, often at its first step in the second functional, once it is predicted to gain under 4 meV more in the first or 8 meV in the second, and that gain is counted. One that runs out of steps may have up to 50 meV left. The size correction (after Kumagai and Oba) uses a static permittivity of 9.0 to 10.9 by axis. Of three sites it is on the one that is lowest at a charge of −2, by 1.66 and 3.12 eV in PBEsol. Its other charges were started only there, and on another site its levels may differ. Of the four sites that N has, only three were calculated.", "VASP then ran HSE06 on seven of the defect's structures and on the perfect cell, with the atoms held. Those are the states that were stable in r²SCAN or might become so, and the hybrid hasn't tested any other charge. The valence-band top is the perfect cell's highest level, moved by r²SCAN's step from its k-point to the true top, and the gap of 5.0 eV is HSE06's by our DFT code.", "As the Fermi level rises through the gap, the defect's charge seems to go from +4 to 0, then −1, then −2. (+4/0) lies 2.95 eV above the valence-band top and 2.07 eV below the conduction-band bottom. It takes more than one electron at once (negative U), and there the charge +3 lies 0.31 eV higher, +2 lies 0.37 eV higher and +1 lies 0.04 eV higher. (0/−1) lies 3.36 eV above the valence-band top and 1.67 eV below the conduction-band bottom. (−1/−2) lies 3.96 eV above the valence-band top and 1.06 eV below the conduction-band bottom.", "Counting from the valence-band top, the study from r²SCAN's energies, in the same gap, has (+4/0) at 2.96 eV; (0/−1) at 3.43 eV; (−1/−2) at 4.07 eV.", "At a charge of −2, it has 4 Al at 2.34 to 2.45 Å and 1 Sc at 2.88 Å, where N had 4 Al at 1.96 Å and 1 Sc at 3.04 Å, and one Al atom has moved 0.7 Å away from the defect's site. At a charge of −1, with one unpaired electron and 72% of the atoms' spin on three Al and two N, it has 4 Al at 2.37 to 2.49 Å and 3 Sc at 3.05 to 3.38 Å, where N had 4 Al at 1.96 Å and 1 Sc at 3.04 Å, and lies 0.3 Å off the site, and one Al atom has moved 0.8 Å away from the defect's site. At a charge of 0, with two unpaired electrons, it has 4 Al at 2.40 to 2.58 Å and 3 Sc at 3.22 to 3.39 Å, where N had 4 Al at 1.96 Å and 1 Sc at 3.04 Å, and lies 0.4 Å off the site, and one Al atom has moved 1.0 Å away from the defect's site. At a charge of +4, it has 3 N at 2.00 Å, where N had 4 Al at 1.96 Å, and lies 1.5 Å off the site, and one Al atom has moved 1.5 Å away from the defect's site.", "No charge more positive than +4 was calculated, though it may reach one, so a level may be missing. Each charge's spin was chosen in PBEsol, at a k-point that splits degenerate levels, so a higher one may be the true one. Only the nearest neighbours are listed, so longer bonds may be left out.", "The study in r²SCAN has these doubts, which the hybrid hasn't tested. A separate search, for the crystal's doping limits, found this defect lower, with a formation energy at the valence-band top of −6.19 eV at a charge of +5, −0.81 eV at +2 and 2.61 eV at +1, though perhaps on another site. So a stable charge or a level may be missing or wrong here.", "HSE06 often makes so wide a gap too narrow, by a few tenths of an eV or, in the widest, by over 2 eV, so levels may lie further from one edge or both than is given, and one just inside the true gap may be missed."]}, "run_times": {"this_property": ["Our DFT code, r²SCAN single point (8 atoms, 96 k-points): 5 s on 4 vCPUs (AMD EPYC).", "Our DFT code, HSE06 single point with band energies (8 atoms, 72 k-points, bands at 6 k-points): 33 s on 16 vCPUs (AMD EPYC).", "Our DFT code, r²SCAN single point with band energies (8 atoms, 225 k-points, bands at 4 k-points): 9 s on 4 vCPUs (AMD EPYC).", "Our DFT code, r²SCAN DFPT Γ-point phonons, permittivity and Born charges with their ground state (8 atoms, 96 k-points, further k-points of its own for the field's response): 12 s on 16 vCPUs (AMD EPYC).", "pydefect, finite-size charge corrections, 30 runs: 2 to 4 s each on 4 vCPUs, summing to 75 s.", "Its runs, timed or not, include those on the perfect crystal, and the semilocal search for the defect's structures."]}}